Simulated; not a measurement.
{"formula": "NdMoReO8", "space_group": "P2_1/c", "property": "orbital make-up of the electronic states", "method": {"name": "r²SCAN, with Löwdin's projections of the states", "program": "our DFT code", "known_error": "In our tests on 61 crystals, our DFT code and VASP agreed within 0.05 eV on a centre and 1 point on a share nine times in ten, but another choice of orbitals often changes a share by 10 to 60% of itself, and typically moves a centre by 0.1 eV, or by 0.3 for an early metal's d and 0.7 for a metal's p."}, "notes": ["Our DFT code projects the states on free atoms' orbitals, made orthogonal by Löwdin's method, and our own script averages over energy, so counts and shares are approximate.", "A shell's centre is the mean energy of the middle 80% of its filled states, over all its element's atoms, and its marks are the means around their 10% and 90% points. Its count includes its share of the bonds, so a formally empty shell has one too.", "What a shell has below the lowest energy that is counted, as in the 2s bands of N, O and F, is left out, so its count can be short.", "Energies are from the valence-band top, and states are counted down to −12 eV. A shell may have gaps between its marks, so its centre is a mean and needn't be a level. Weight in a distant band can pull a mark far out, and the centre too.", "The shares of the highest filled and the lowest empty state are means over any states that are degenerate with them. Those within 0.3 eV can differ, since a flatter band nearby can outweigh that state.", "The rest of the states lies in shells that aren't named, such as most elements' outer s, or in no orbital, as between the atoms. Most metals' empty p shells aren't projected on, so their neighbours' counts and shares take in part of that weight.", "The d shell of Nd is wide enough to take in part of the neighbours' states, so its weight in the filled states can be too high.", "These states are calculated without spin–orbit coupling, which would split Re 5d.", "The remaining notes are on the crystal's structure and ground state.", "Nd is calculated as trivalent, with its 4f electrons held in the core, so their moment and levels are left out. Its PAW file is pslibrary's, regenerated with an added f projector that was set by agreement with VASP.", "The gap in r²SCAN is usually too narrow, but the 4f levels that are left out, above all Pr's and Tb's, can really lie inside a wide gap, and make the real one narrower still.", "The ground state's values with spin–orbit coupling are our DFT code's without it, plus the changes that VASP finds in r²SCAN, since our DFT code can't add it with our PAW files that hold 4f electrons in the core."], "structure": {"cell": {"a": 6.214, "b": 9.854, "c": 13.16, "beta": 111.43}, "sites": [["Nd", "4e", 0.1809, 0.2383, 0.3754], ["Mo", "4e", 0.1547, 0.6647, 0.921], ["Re", "4e", 0.3726, 0.0093, 0.1533], ["O", "4e", 0.052, 0.1751, 0.5167], ["O", "4e", 0.077, 0.7219, 0.3093], ["O", "4e", 0.1656, 0.0004, 0.3725], ["O", "4e", 0.1577, 0.6033, 0.6513], ["O", "4e", 0.3034, 0.0755, 0.0238], ["O", "4e", 0.3638, 0.0745, 0.8078], ["O", "4e", 0.3933, 0.1376, 0.245], ["O", "4e", 0.4268, 0.7115, 0.0168]], "relaxed_in": "r²SCAN", "starting_structure": "a measured one from the Crystallography Open Database"}, "values": {"filled_shells": {"Nd 5d": {"electrons_per_atom": 1.1, "centre_eV": -2.85, "lower_mark_eV": -4.9, "upper_mark_eV": -0.8}, "Mo 4d": {"electrons_per_atom": 3.4, "centre_eV": -3.29, "lower_mark_eV": -3.8, "upper_mark_eV": -2.6}, "Re 5d": {"electrons_per_atom": 3.8, "centre_eV": -4.73, "lower_mark_eV": -5.1, "upper_mark_eV": -4.1}, "O 2p": {"electrons_per_atom": 4.7, "centre_eV": -2.01, "lower_mark_eV": -4.6, "upper_mark_eV": -0.4}}, "shares_within_0.3_eV_of_the_valence_band_top_percent": {"O 2p": 98, "the rest": 1}, "shares_within_0.3_eV_of_the_conduction_band_bottom_percent": {"Re 5d": 47, "O 2p": 42, "Nd 5d": 5, "Mo 4d": 2, "the rest": 4}, "shares_of_the_highest_filled_state_percent": {"O 2p": 98, "the rest": 1}, "shares_of_the_lowest_empty_state_percent": {"Re 5d": 42, "O 2p": 35, "Nd 5d": 12, "Mo 4d": 7, "the rest": 4}}, "ground_state": {"method": "r²SCAN", "program": "our DFT code", "energy_above_hull_meV_per_atom": 0, "magnetic_order_without_4f_moments": "none"}, "run_times": {"this_property": ["Our DFT code, r²SCAN single point with density of states (44 atoms, 36 k-points, 270-point k-mesh for the density of states): 2.8 min on 16 vCPUs (AMD EPYC)."]}}